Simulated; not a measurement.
{"formula": "C12H12Br4N2O4", "space_group": "C2/c", "property": "refractive index and optical absorption", "method": {"name": "r²SCAN+rVV10 by independent particles, moved to HSE06's gap, without excitons, local fields, phonons or spin–orbit coupling", "program": "dft", "known_error": "In our tests on three crystals of molecules or rare-gas atoms the refractive index was 6 to 9% too high, partly because their relaxed cells are denser than the measured ones."}, "notes": ["Local fields, which are strong in a molecule or a molecular ion, would lower the index most along its bonds, and can halve the birefringence, though they hardly changed a carbonate's.", "The onsets rest on HSE06's gap, which is too narrow in such crystals, and leave out excitons, which lower a real edge and so take back much of that error, or reverse it. In our two tests, that gap lay 0.3 and 0.4 eV above the measured edge of absorption.", "Coordinates of k are in the reciprocal axes of the conventional cell.", "The remaining notes are on the crystal's structure and ground state.", "In a crystal of molecules, the gap in r²SCAN+rVV10 was typically 35 to 45% narrower than by G₀W₀ in our tests."], "values": {"refractive_index_at_long_wavelengths": 1.77, "electronic_permittivity": 3.14, "refractive_index_at_589_nm": 1.81, "refractive_index_at_589_nm_by_polarisation": {"along a": 1.75, "along b": 1.82, "perpendicular to the ab plane": 1.85}, "birefringence_at_long_wavelengths": 0.093, "birefringence_at_589_nm": 0.102, "abbe_number": 31, "onset_of_direct_absorption_at_1_per_μm_eV": 4.63, "onset_above_band_gap_eV": 0.1, "onset_of_direct_absorption_at_10_per_μm_eV": 4.75, "direct_absorption_at_589_nm_per_μm": 0, "efficiency_of_an_ideal_solar_cell_0.5_μm_thick_by_direct_absorption_percent": 0.0}, "structure": {"cell": {"a": 21.634, "b": 6.213, "c": 12.705, "beta": 116.03}, "sites": [["C", "8f", 0.0322, 0.0235, 0.2446], ["C", "8f", 0.046, 0.0985, 0.6713], ["C", "8f", 0.1124, 0.1137, 0.6617], ["C", "8f", 0.179, 0.444, 0.6813], ["C", "8f", 0.1902, 0.2848, 0.855], ["C", "8f", 0.241, 0.4724, 0.881], ["H", "8f", 0.1023, 0.1373, 0.5704], ["H", "8f", 0.1416, 0.0357, 0.194], ["H", "8f", 0.1555, 0.3053, 0.8959], ["H", "8f", 0.2172, 0.1309, 0.8819], ["H", "8f", 0.2056, 0.0815, 0.0777], ["H", "8f", 0.2334, 0.4011, 0.4336], ["O", "8f", 0.1636, 0.4795, 0.5785], ["O", "8f", 0.2274, 0.4373, 0.268], ["N", "8f", 0.1533, 0.2936, 0.7282], ["Br", "8f", 0.024, 0.2879, 0.9278], ["Br", "8f", 0.0978, 0.2217, 0.3489]], "relaxed_in": "r²SCAN+rVV10", "starting_structure": "a measured one from the Crystallography Open Database"}, "ground_state": {"method": "r²SCAN+rVV10", "program": "dft", "energy_above_hull_meV_per_atom": 307, "magnetic_order": "none"}, "notes_on_the_results": {"notes": ["Every transition is moved up by 0.91 eV, which makes the least direct gap 4.63 eV, as in HSE06. The band gap in HSE06 is 4.52 eV, and without phonons nothing is absorbed between the two.", "The transition across r²SCAN+rVV10's least direct gap, at a point near k = (0.11, 0, −0.17), is weak: its Kane energy 2|p|²/m is 0.48 eV, as a mean over polarisations. The first transition at that point whose mean Kane energy is 1 eV or more lies 2.37 eV higher.", "Some polarisation reaches 1 per μm at 4.63 eV, and at 4.96 eV all of them do, a spread of 0.34 eV. The first polarisation lies at 8° from c and the last nearly perpendicular to the bc plane, 89° apart.", "Up to 12 eV, the mean ε₂, smoothed by 0.1 eV, has 5 peaks, of which the lowest in energy and the most prominent are 2.7 at 5.0 eV, 2.5 at 7.3 eV, 3.4 at 7.8 eV and 3.0 at 9.3 eV.", "The remaining notes are on the crystal's structure and ground state.", "Its volume ends 6% smaller than in the measured structure from which it began. The calculation leaves out thermal and zero-point expansion."]}, "run_times": {"this_property": ["HSE06 single point with band energies (68 atoms, 9 k-points, bands at 7 k-points): 33 s on 16 vCPUs (AMD EPYC).", "r²SCAN+rVV10 single point with independent-particle optics (68 atoms, 24 k-points, 12-point k-mesh for the optics, 299 bands, k·p interpolation between the k-points): 81 s on 16 vCPUs (Intel Xeon).", "r²SCAN+rVV10 single point with independent-particle optics (68 atoms, 24 k-points, 1 k-point for the optics, 107 empty bands): 51 s on 16 vCPUs (Intel Xeon).", "Together these used 44 vCPU-minutes."]}}